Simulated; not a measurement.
{"formula": "RhVO4", "space_group": "I4_1md", "property": "orbital make-up of the electronic states", "method": {"name": "r²SCAN, with Löwdin's projections of the states", "program": "our DFT code", "known_error": "In our tests on 61 crystals, our DFT code and VASP agreed within 0.05 eV on a centre and 1 point on a share nine times in ten, but another choice of orbitals often changes a share by 10 to 60% of itself, and typically moves a centre by 0.1 eV, or by 0.3 for an early metal's d and 0.7 for a metal's p."}, "notes": ["Our DFT code projects the states on free atoms' orbitals, made orthogonal by Löwdin's method, and our own script averages over energy, so counts and shares are approximate.", "A shell's centre is the mean energy of the middle 80% of its filled states, over all its element's atoms, and its marks are the means around their 10% and 90% points. Its count includes its share of the bonds, so a formally empty shell has one too.", "What a shell has below the lowest energy that is counted, as in the 2s bands of N, O and F, is left out, so its count can be short.", "Energies are from the valence-band top, and states are counted down to −12 eV. A shell may have gaps between its marks, so its centre is a mean and needn't be a level. Weight in a distant band can pull a mark far out, and the centre too.", "The shares of the highest filled and the lowest empty state are means over any states that are degenerate with them. Those within 0.3 eV can differ, since a flatter band nearby can outweigh that state.", "The rest of the states lies in shells that aren't named, such as most elements' outer s, or in no orbital, as between the atoms. Most metals' empty p shells aren't projected on, so their neighbours' counts and shares take in part of that weight."], "caution": "The crystal's structure or ground state is in some doubt; see the notes after the results.", "values": {"filled_shells": {"Rh 4d": {"electrons_per_atom": 7.1, "centre_eV": -3.3, "lower_mark_eV": -7.2, "upper_mark_eV": -0.7}, "V 3d": {"electrons_per_atom": 2.9, "centre_eV": -4.6, "lower_mark_eV": -7.2, "upper_mark_eV": -1.0}, "O 2p": {"electrons_per_atom": 4.8, "centre_eV": -4.66, "lower_mark_eV": -7.2, "upper_mark_eV": -1.8}}, "shares_within_0.3_eV_of_the_valence_band_top_percent": {"Rh 4d": 50, "O 2p": 44, "V 3d": 4, "the rest": 1}, "shares_within_0.3_eV_of_the_conduction_band_bottom_percent": {"V 3d": 71, "O 2p": 14, "Rh 4d": 12, "the rest": 3}, "shares_of_the_highest_filled_state_percent": {"Rh 4d": 52, "O 2p": 46, "V 3d": 1, "the rest": 1}, "shares_of_the_lowest_empty_state_percent": {"V 3d": 71, "Rh 4d": 17, "O 2p": 9, "the rest": 4}}, "structure": {"cell": {"a": 6.483, "c": 5.781}, "sites": [["Rh", "4a", 0, 0, 0], ["V", "4a", 0, 0, 0.5186], ["O", "8b", 0, 0.3096, 0.5218], ["O", "8b", 0, 0.299, 0.9826]], "relaxed_in": "r²SCAN", "starting_structure": "a calculated one from the Alexandria database"}, "ground_state": {"method": "r²SCAN", "program": "our DFT code", "energy_above_hull_meV_per_atom": 24, "magnetic_order": "none"}, "notes_on_the_results": {"notes": ["The remaining notes are on the crystal's structure and ground state.", "The crystal lies 24 meV per atom above another structure of this formula, one from our own calculations in space group Cmcm.", "In r²SCAN, a gap as narrow as this crystal's is often half the real one, or less."]}, "run_times": {"this_property": ["Our DFT code, r²SCAN single point with density of states (12 atoms, 7×7×7 k-mesh, 13×13×13 k-mesh for the density of states): 14 s on 16 vCPUs (AMD EPYC)."]}}